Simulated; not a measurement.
{"formula": "SrRh2Sn2", "space_group": "P4/nmm", "property": "phonon-limited electrical resistivity", "method": {"name": "Harmonic phonons and their coupling to the electrons by linear response in PBEsol, with spin–orbit coupling, and then the Boltzmann equation, whose result our own script scales to the converged plasma energy", "program": "dft", "known_error": "In our tests on 16 heavy metals it gave 0.6 to 1.3 times the measured resistivities, and typically 0.85 times."}, "notes": ["The mesh of phonons stands for a supercell 13 Å wide. The electrons' smearing of 0.4 eV, with which the phonons were calculated, can hide a weak charge-density wave. For the sums over the Fermi surface, the phonons and their coupling were interpolated onto a much denser mesh.", "The resistivity that is given without an axis is the inverse of the conductivity's mean over directions, the mean free path is a mean too, and the plasma energy a root mean square.", "In our tests on 19 superconductors, which were without spin–orbit coupling, λ in PBEsol missed the value inferred from experiment by a factor of 1.4 on average.", "It's in PBEsol since we don't run r²SCAN's linear response with spin–orbit coupling."], "caution": "Some of these results are doubtful; see the notes after them.", "values": {"resistivity_300K_microohm_cm": 37, "resistivity_by_axis_300K_microohm_cm": {"a": 29, "c": 88}, "resistivity_rise_300K_percent_per_K": 0.35, "resistivity_77K_microohm_cm": 7.6, "resistivity_of_8nm_wire_along_best_of_three_axes_300K_microohm_cm": 43, "current_weighted_mean_free_path_300K_nm": 5.7, "drude_lifetime_300K_fs": 10, "electronic_thermal_conductivity_by_wiedemann_franz_300K_W_per_m_K": 20, "plasma_energy_eV": 3.6, "plasma_energy_by_axis_eV": {"a": 4.1, "c": 2.3}, "root_mean_square_fermi_speed_1e6_m_per_s": 0.47, "states_of_both_spins_at_fermi_level_per_eV_per_atom": 0.48, "electron_phonon_coupling_lambda": 0.4, "transport_electron_phonon_coupling": 0.4, "phonon_energy_below_which_half_of_the_transport_coupling_lies_meV": 8.6, "phonon_energy_below_which_half_of_the_resistivity_at_77K_lies_meV": 7.3}, "structure": {"origin_choice": 2, "cell": {"a": 4.538, "c": 10.761}, "sites": [["Sr", "2c", 0.25, 0.25, 0.2449], ["Rh", "2a", 0.75, 0.25, 0], ["Rh", "2c", 0.25, 0.25, 0.6299], ["Sn", "2b", 0.75, 0.25, 0.5], ["Sn", "2c", 0.25, 0.25, 0.8752]], "relaxed_in": "r²SCAN", "starting_structure": "a calculated one from the Open Quantum Materials Database"}, "ground_state": {"method": "r²SCAN", "program": "dft", "energy_above_hull_meV_per_atom": 0, "magnetic_order": "none"}, "notes_on_the_results": {"notes": ["The values aren't for the structure given, but for the one to which it relaxes again in PBEsol without spin–orbit coupling, where its volume is 2.1% smaller.", "In μΩ cm, the resistivity is 1207 times the transport coupling, λ_tr, over the square of the plasma energy in eV, times 0.98 for how fully 300 K excites the phonons, and times 1.00 for the rest: the current favours the states that scatter least, and the bands change within kT of the Fermi level. The rise with temperature and the value at 77 K are by Ziman's formula, which at 77 K lay 10 to 80% above the full Boltzmann equation in our tests.", "The wire is a square one along a, the best of three directions at right angles, whose walls scatter every electron diffusely. Wires in other directions may differ: in our two tests on cubic metals, they gave up to 7% more in NiAl, and about twice as much in ReO₃.", "The mean free path isn't scaled to the converged plasma energy, and its convergence with the mesh for the Fermi surface wasn't checked. With an eighth of the points on the mesh for the Fermi surface, the resistivity comes out within 1%, and changes by up to 2% along single directions, and the wire's differs by under 1%. The full mesh's density of states is within 3% of the converged one. The phonons' own mesh wasn't refined. At q = (0, 0, 0.5), q = (0.5, 0, 0.5) and q = (0.5, 0.5, 0.5) in the reciprocal axes of the cell that is given, where a distortion would double the primitive cell, the phonons are merely interpolated, so an instability there could be missed."]}, "run_times": {"this_property": ["PBEsol single point, 2 runs (10 atoms): 8 s (75 k-points) and 21 s (384 k-points) on 4 vCPUs (Intel Xeon).", "PBEsol relaxation (10 atoms, 192 k-points, 5 steps): 29 s on 4 vCPUs (Intel Xeon).", "PBEsol+SOC DFPT electron–phonon coupling with its ground state, Boltzmann resistivity and Eliashberg equations (10 atoms, 216 k-points, 8-point q-mesh, 4,096-point fine k- and q-mesh): 2.6 h on 60 vCPUs (Intel Xeon).", "Together these used 157 vCPU-hours."]}}